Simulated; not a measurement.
{"material": "amorphous Si₀.₈Dy₀.₂O₁.₉ on 4H-SiC", "family": "amorphous insulators on GaN and silicon carbide", "design": {"channel": "4H-SiC", "host": "Si", "guest": "Dy", "share": 0.2, "nitrogen": 0}, "what": "one periodic stack of amorphous Si₀.₈Dy₀.₂O₁.₉ and 4H-SiC(0001), with two interfaces", "formula": "Dy8C120H24O88Si152", "method": "Quenched from the melt with the learned potential PET-MAD, and partly relaxed in r²SCAN (our DFT code) with the channel's inner planes held. The barriers use this stack's line-up, HSE06 edges for the channel, and dielectric-dependent PBE0 edges for the vibrating glass. The channel is two mirrored halves, whose backs are capped with hydrogen and face each other across a gap.", "check_against_measurements": {"summary": "Barriers for holes were compared with 18 photoemission values from three groups, mostly of simple oxides on GaN. A change of insulator within one group's values was 0.63 eV off, against 1.03 eV for predicting no change, but among the metal oxides alone it was hardly better than predicting no change. Barriers for electrons failed the same check (1.6 eV off, no better than no change), and oxynitrides, the interface's own dipole and the other properties are unchecked.", "properties": {"barrier for holes": {"bar": "missed, with an error in a change of 0.63 eV, where 0.5 was allowed and predicting no change gives 1.03", "least_change_taken_as_resolved": "0.65 eV"}}, "failed": {"barrier for electrons": "an error in a change of 1.63 eV, against a bar of 0.50 and 1.60 for predicting no change"}}, "known_limit": "Against 12 measured cases on GaN and SiC, ten of this method's conduction edges were within about 0.8 eV, as often high as low. MgO's was about 3 eV too low, and that of an oxide of Al and Ti 1.5 eV too high. So a change in the barrier for electrons between insulators was no better than predicting none. Where our DFT code holds a lanthanide's 4f shell in the core, it uses pslibrary's PAW files with an added f projector. That projector was set by agreement with VASP, so a repeat in VASP isn't wholly independent.", "caveats": ["The learned potential treated Dy as Y. DFT has Dy with its 4f shell in the core, so the edges leave out any 4f levels.", "By our own rule, a cell is partly crystallised if its cations' strongest Bragg peak is over half a perfect crystal's. Glassy ones have 0.15 to 0.4 of it, and some lie between.", "The hybrid's gaps of these glasses can miss those of real films by about 2 eV either way. Silica's is 9.9 eV against a measured 8.9 (Afanas'ev and Stesmans, 2000), and MgO's barriers on GaN are 2.3 eV for holes and 0.1 for electrons, against a measured 1.2 and 2.8 (Supardan and colleagues, 2019)."], "against_photoemission": "This very pair wasn't compared. In the check's SiO₂ on 4H-SiC, the insulator's conduction edge over the channel's valence edge is 0.13 eV above one group's measured value, and the barrier for holes is 0.88 eV above one group's measured value. This design may miss by another amount.", "quench_ps": 13.8, "partly_crystallised": false, "strongest_bragg_peak_of_the_cations": 0.231, "barriers_ev": {"electrons": 1.525, "holes": 3.605}, "r2scan_gap_at_one_k_point_ev": 2.757, "largest_force_left_ev_angstrom": 0.039, "structure_from_learned_potential": {"lattice_angstrom": [[9.228, 5.328, 0.0], [-9.228, 5.328, 0.0], [0.0, 0.0, 47.57]], "sites_fractional": [["Si", 0.9997, 0.5074, 0.5754], ["Si", 0.1699, 0.8367, 0.5723], ["Si", 0.0052, 0.0079, 0.5765], ["Si", 0.1588, 0.333, 0.5758], ["Si", 0.335, 0.6682, 0.5746], ["Si", 0.3375, 0.1757, 0.5753], ["Si", 0.5047, 0.5095, 0.5788], ["Si", 0.6691, 0.8394, 0.5765], ["Si", 0.4961, 0.9993, 0.5761], ["Si", 0.6739, 0.3463, 0.5775], ["Si", 0.8357, 0.6775, 0.5777], ["Si", 0.8271, 0.1686, 0.5759], ["C", 0.1678, 0.6679, 0.5614], ["C", 0.3351, 0.0065, 0.562], ["C", 0.1685, 0.1718, 0.5625], ["C", 0.3319, 0.4993, 0.5642], ["C", 0.5016, 0.8367, 0.5623], ["C", 0.5056, 0.3423, 0.5641], ["C", 0.6691, 0.6728, 0.5632], ["C", 0.8372, 0.0061, 0.5634], ["C", 0.662, 0.171, 0.5638], ["C", 0.8357, 0.5099, 0.5628], ["C", 0.0026, 0.8402, 0.5633], ["C", 0.9952, 0.3373, 0.5628], ["Si", 0.1665, 0.6661, 0.5223], ["Si", 0.3342, 0.0016, 0.5226], ["Si", 0.1667, 0.1674, 0.523], ["Si", 0.3334, 0.4996, 0.5237], ["Si", 0.5006, 0.8339, 0.523], ["Si", 0.5017, 0.3356, 0.5238], ["Si", 0.6669, 0.6672, 0.5237], ["Si", 0.8342, 0.0009, 0.5234], ["Si", 0.6654, 0.1675, 0.5236], ["Si", 0.8332, 0.5017, 0.5233], ["Si", 0.9995, 0.8344, 0.5231], ["Si", 0.9989, 0.3339, 0.5231], ["C", 0.1667, 0.5, 0.51], ["C", 0.3333, 0.8333, 0.51], ["C", 0.1667, 1.0, 0.51], ["C", 0.3333, 0.3333, 0.51], ["C", 0.5, 0.6667, 0.51], ["C", 0.5, 0.1667, 0.51], ["C", 0.6667, 0.5, 0.51], ["C", 0.8333, 0.8333, 0.51], ["C", 0.6667, 1.0, 0.51], ["C", 0.8333, 0.3333, 0.51], ["C", 0.0, 0.6667, 0.51], ["C", 0.0, 0.1667, 0.51], ["Si", 0.1667, 0.5, 0.4702], ["Si", 0.3333, 0.8333, 0.4702], ["Si", 0.1667, 1.0, 0.4702], ["Si", 0.3333, 0.3333, 0.4702], ["Si", 0.5, 0.6667, 0.4702], ["Si", 0.5, 0.1667, 0.4702], ["Si", 0.6667, 0.5, 0.4702], ["Si", 0.8333, 0.8333, 0.4702], ["Si", 0.6667, 1.0, 0.4702], ["Si", 0.8333, 0.3333, 0.4702], ["Si", 0.0, 0.6667, 0.4702], ["Si", 0.0, 0.1667, 0.4702], ["C", 0.1667, 0.6667, 0.457], ["C", 0.3333, 0.0, 0.457], ["C", 0.1667, 0.1667, 0.457], ["C", 0.3333, 0.5, 0.457], ["C", 0.5, 0.8333, 0.457], ["C", 0.5, 0.3333, 0.457], ["C", 0.6667, 0.6667, 0.457], ["C", 0.8333, 0.0, 0.457], ["C", 0.6667, 0.1667, 0.457], ["C", 0.8333, 0.5, 0.457], ["C", 0.0, 0.8333, 0.457], ["C", 0.0, 0.3333, 0.457], ["Si", 0.1667, 0.6667, 0.4173], ["Si", 0.3333, 0.0, 0.4173], ["Si", 0.1667, 0.1667, 0.4173], ["Si", 0.3333, 0.5, 0.4173], ["Si", 0.5, 0.8333, 0.4173], ["Si", 0.5, 0.3333, 0.4173], ["Si", 0.6667, 0.6667, 0.4173], ["Si", 0.8333, 0.0, 0.4173], ["Si", 0.6667, 0.1667, 0.4173], ["Si", 0.8333, 0.5, 0.4173], ["Si", 0.0, 0.8333, 0.4173], ["Si", 0.0, 0.3333, 0.4173], ["C", 1.0, 0.5, 0.4042], ["C", 0.1667, 0.8333, 0.4042], ["C", 0.0, 0.0, 0.4042], ["C", 0.1667, 0.3333, 0.4042], ["C", 0.3333, 0.6667, 0.4042], ["C", 0.3333, 0.1667, 0.4042], ["C", 0.5, 0.5, 0.4042], ["C", 0.6667, 0.8333, 0.4042], ["C", 0.5, 1.0, 0.4042], ["C", 0.6667, 0.3333, 0.4042], ["C", 0.8333, 0.6667, 0.4042], ["C", 0.8333, 0.1667, 0.4042], ["Si", 1.0, 0.5, 0.3644], ["Si", 0.1667, 0.8333, 0.3644], ["Si", 0.0, 0.0, 0.3644], ["Si", 0.1667, 0.3333, 0.3644], ["Si", 0.3333, 0.6667, 0.3644], ["Si", 0.3333, 0.1667, 0.3644], ["Si", 0.5, 0.5, 0.3644], ["Si", 0.6667, 0.8333, 0.3644], ["Si", 0.5, 1.0, 0.3644], ["Si", 0.6667, 0.3333, 0.3644], ["Si", 0.8333, 0.6667, 0.3644], ["Si", 0.8333, 0.1667, 0.3644], ["C", 0.1667, 0.6667, 0.3511], ["C", 0.3333, 0.0, 0.3511], ["C", 0.1667, 0.1667, 0.3511], ["C", 0.3333, 0.5, 0.3511], ["C", 0.5, 0.8333, 0.3511], ["C", 0.5, 0.3333, 0.3511], ["C", 0.6667, 0.6667, 0.3511], ["C", 0.8333, 0.0, 0.3511], ["C", 0.6667, 0.1667, 0.3511], ["C", 0.8333, 0.5, 0.3511], ["C", 0.0, 0.8333, 0.3511], ["C", 0.0, 0.3333, 0.3511], ["H", 0.1667, 0.6667, 0.3286], ["H", 0.3333, 0.0, 0.3286], ["H", 0.1667, 0.1667, 0.3286], ["H", 0.3333, 0.5, 0.3286], ["H", 0.5, 0.8333, 0.3286], ["H", 0.5, 0.3333, 0.3286], ["H", 0.6667, 0.6667, 0.3286], ["H", 0.8333, 0.0, 0.3286], ["H", 0.6667, 0.1667, 0.3286], ["H", 0.8333, 0.5, 0.3286], ["H", 0.0, 0.8333, 0.3286], ["H", 0.0, 0.3333, 0.3286], ["Si", 0.0021, 0.5012, 0.9989], ["Si", 0.1734, 0.8311, 0.999], ["Si", 0.9966, 0.9938, 0.9995], ["Si", 0.1678, 0.3341, 0.0006], ["Si", 0.3316, 0.6608, 0.0002], ["Si", 0.3333, 0.1652, 0.9985], ["Si", 0.4964, 0.5018, 0.9991], ["Si", 0.6673, 0.8347, 0.001], ["Si", 0.5062, 0.0015, 0.9986], ["Si", 0.6695, 0.3383, 0.9995], ["Si", 0.8382, 0.6677, 0.0007], ["Si", 0.8371, 0.1684, 0.0016], ["C", 0.1682, 0.6647, 0.0136], ["C", 0.3389, 0.0021, 0.0118], ["C", 0.1649, 0.1631, 0.0118], ["C", 0.3335, 0.4984, 0.0146], ["C", 0.4989, 0.8323, 0.0128], ["C", 0.4994, 0.3345, 0.0118], ["C", 0.6675, 0.6665, 0.0122], ["C", 0.8347, 0.9994, 0.0141], ["C", 0.6684, 0.1696, 0.0128], ["C", 0.8352, 0.5008, 0.0132], ["C", 0.0049, 0.8335, 0.0132], ["C", 0.0016, 0.3345, 0.0132], ["Si", 0.1668, 0.6662, 0.0528], ["Si", 0.3347, 0.0004, 0.0522], ["Si", 0.1662, 0.1657, 0.0524], ["Si", 0.3334, 0.4998, 0.0534], ["Si", 0.4992, 0.8332, 0.0527], ["Si", 0.4996, 0.3334, 0.0523], ["Si", 0.6664, 0.6664, 0.0526], ["Si", 0.8339, 0.9998, 0.0533], ["Si", 0.6665, 0.1672, 0.0527], ["Si", 0.8339, 0.5002, 0.0528], ["Si", 0.0012, 0.8334, 0.0528], ["Si", 0.0005, 0.3341, 0.0529], ["C", 0.1667, 0.5, 0.066], ["C", 0.3333, 0.8333, 0.066], ["C", 0.1667, 1.0, 0.066], ["C", 0.3333, 0.3333, 0.066], ["C", 0.5, 0.6667, 0.066], ["C", 0.5, 0.1667, 0.066], ["C", 0.6667, 0.5, 0.066], ["C", 0.8333, 0.8333, 0.066], ["C", 0.6667, 1.0, 0.066], ["C", 0.8333, 0.3333, 0.066], ["C", 0.0, 0.6667, 0.066], ["C", 0.0, 0.1667, 0.066], ["Si", 0.1667, 0.5, 0.1059], ["Si", 0.3333, 0.8333, 0.1059], ["Si", 0.1667, 1.0, 0.1059], ["Si", 0.3333, 0.3333, 0.1059], ["Si", 0.5, 0.6667, 0.1059], ["Si", 0.5, 0.1667, 0.1059], ["Si", 0.6667, 0.5, 0.1059], ["Si", 0.8333, 0.8333, 0.1059], ["Si", 0.6667, 1.0, 0.1059], ["Si", 0.8333, 0.3333, 0.1059], ["Si", 0.0, 0.6667, 0.1059], ["Si", 0.0, 0.1667, 0.1059], ["C", 0.1667, 0.6667, 0.1191], ["C", 0.3333, 0.0, 0.1191], ["C", 0.1667, 0.1667, 0.1191], ["C", 0.3333, 0.5, 0.1191], ["C", 0.5, 0.8333, 0.1191], ["C", 0.5, 0.3333, 0.1191], ["C", 0.6667, 0.6667, 0.1191], ["C", 0.8333, 0.0, 0.1191], ["C", 0.6667, 0.1667, 0.1191], ["C", 0.8333, 0.5, 0.1191], ["C", 0.0, 0.8333, 0.1191], ["C", 0.0, 0.3333, 0.1191], ["Si", 0.1667, 0.6667, 0.1588], ["Si", 0.3333, 0.0, 0.1588], ["Si", 0.1667, 0.1667, 0.1588], ["Si", 0.3333, 0.5, 0.1588], ["Si", 0.5, 0.8333, 0.1588], ["Si", 0.5, 0.3333, 0.1588], ["Si", 0.6667, 0.6667, 0.1588], ["Si", 0.8333, 0.0, 0.1588], ["Si", 0.6667, 0.1667, 0.1588], ["Si", 0.8333, 0.5, 0.1588], ["Si", 0.0, 0.8333, 0.1588], ["Si", 0.0, 0.3333, 0.1588], ["C", 1.0, 0.5, 0.1719], ["C", 0.1667, 0.8333, 0.1719], ["C", 0.0, 0.0, 0.1719], ["C", 0.1667, 0.3333, 0.1719], ["C", 0.3333, 0.6667, 0.1719], ["C", 0.3333, 0.1667, 0.1719], ["C", 0.5, 0.5, 0.1719], ["C", 0.6667, 0.8333, 0.1719], ["C", 0.5, 1.0, 0.1719], ["C", 0.6667, 0.3333, 0.1719], ["C", 0.8333, 0.6667, 0.1719], ["C", 0.8333, 0.1667, 0.1719], ["Si", 1.0, 0.5, 0.2117], ["Si", 0.1667, 0.8333, 0.2117], ["Si", 0.0, 0.0, 0.2117], ["Si", 0.1667, 0.3333, 0.2117], ["Si", 0.3333, 0.6667, 0.2117], ["Si", 0.3333, 0.1667, 0.2117], ["Si", 0.5, 0.5, 0.2117], ["Si", 0.6667, 0.8333, 0.2117], ["Si", 0.5, 1.0, 0.2117], ["Si", 0.6667, 0.3333, 0.2117], ["Si", 0.8333, 0.6667, 0.2117], ["Si", 0.8333, 0.1667, 0.2117], ["C", 0.1667, 0.6667, 0.225], ["C", 0.3333, 0.0, 0.225], ["C", 0.1667, 0.1667, 0.225], ["C", 0.3333, 0.5, 0.225], ["C", 0.5, 0.8333, 0.225], ["C", 0.5, 0.3333, 0.225], ["C", 0.6667, 0.6667, 0.225], ["C", 0.8333, 0.0, 0.225], ["C", 0.6667, 0.1667, 0.225], ["C", 0.8333, 0.5, 0.225], ["C", 0.0, 0.8333, 0.225], ["C", 0.0, 0.3333, 0.225], ["H", 0.1667, 0.6667, 0.2475], ["H", 0.3333, 0.0, 0.2475], ["H", 0.1667, 0.1667, 0.2475], ["H", 0.3333, 0.5, 0.2475], ["H", 0.5, 0.8333, 0.2475], ["H", 0.5, 0.3333, 0.2475], ["H", 0.6667, 0.6667, 0.2475], ["H", 0.8333, 0.0, 0.2475], ["H", 0.6667, 0.1667, 0.2475], ["H", 0.8333, 0.5, 0.2475], ["H", 0.0, 0.8333, 0.2475], ["H", 0.0, 0.3333, 0.2475], ["Si", 0.5326, 0.8003, 0.7058], ["O", 0.3503, 0.5448, 0.8606], ["Si", 0.3242, 0.188, 0.6429], ["O", 0.3239, 0.6333, 0.9658], ["O", 0.0304, 0.534, 0.8962], ["O", 0.7072, 0.3761, 0.612], ["O", 0.6834, 0.4245, 0.6943], ["O", 0.4976, 0.8374, 0.8378], ["O", 0.673, 0.848, 0.6102], ["Si", 0.8937, 0.3699, 0.8931], ["O", 0.9155, 0.8559, 0.671], ["O", 0.896, 0.9385, 0.7232], ["O", 0.0718, 0.0521, 0.812], ["Dy", 0.157, 0.6531, 0.9369], ["O", 0.6384, 0.0664, 0.6587], ["O", 0.2409, 0.0942, 0.9086], ["Si", 0.6916, 0.0086, 0.9537], ["Si", 0.3612, 0.4833, 0.7219], ["Si", 0.1235, 0.2221, 0.8154], ["O", 0.3294, 0.1604, 0.9639], ["O", 0.6716, 0.9491, 0.7169], ["Si", 0.0915, 0.9527, 0.8982], ["O", 0.2377, 0.1426, 0.7538], ["O", 0.8498, 0.8017, 0.8156], ["O", 0.9851, 0.0298, 0.8958], ["O", 0.3297, 0.6792, 0.609], ["Si", 0.3695, 0.7073, 0.8586], ["O", 0.4741, 0.5074, 0.9648], ["O", 0.7867, 0.5336, 0.8279], ["Si", 0.6753, 0.3624, 0.9316], ["O", 0.5906, 0.622, 0.8351], ["O", 0.7393, 0.9819, 0.8694], ["O", 0.5598, 0.598, 0.8909], ["O", 0.5006, 0.1102, 0.8075], ["Si", 0.5076, 0.3268, 0.6912], ["O", 0.1198, 0.9268, 0.7148], ["O", 0.5175, 0.5293, 0.6124], ["Si", 0.7891, 0.1572, 0.6438], ["O", 0.5474, 0.7652, 0.674], ["O", 0.0323, 0.833, 0.9239], ["Dy", 0.6543, 0.704, 0.6409], ["O", 0.1165, 0.3039, 0.6093], ["O", 0.8393, 0.0954, 0.7599], ["O", 0.9439, 0.242, 0.8934], ["Si", 0.3532, 0.2889, 0.7703], ["Si", 0.4923, 0.5207, 0.8608], ["O", 0.332, 0.3463, 0.9257], ["O", 0.9917, 0.3801, 0.753], ["O", 0.5427, 0.0072, 0.9638], ["O", 0.8283, 0.1518, 0.9673], ["O", 0.4623, 0.9662, 0.6103], ["Si", 0.9498, 0.85, 0.704], ["Si", 0.1605, 0.9711, 0.7477], ["Dy", 0.6173, 0.2894, 0.8428], ["Si", 0.3191, 0.4758, 0.9484], ["O", 0.1038, 0.8132, 0.8147], ["Si", 0.3543, 0.2085, 0.9314], ["O", 0.4707, 0.6559, 0.7246], ["O", 0.1384, 0.2655, 0.8476], ["O", 0.8478, 0.6794, 0.9662], ["Dy", 0.0088, 0.6484, 0.8555], ["O", 0.8516, 0.3273, 0.6516], ["O", 0.4788, 0.2981, 0.657], ["Dy", 0.3351, 0.8699, 0.8089], ["O", 0.8902, 0.6766, 0.709], ["O", 0.5504, 0.084, 0.7518], ["O", 0.3683, 0.4221, 0.7522], ["Dy", 0.0513, 0.8217, 0.6423], ["O", 0.8506, 0.6999, 0.6121], ["O", 0.1816, 0.3472, 0.9665], ["O", 0.9927, 0.5183, 0.6102], ["O", 0.2726, 0.9167, 0.7569], ["Dy", 0.434, 0.0056, 0.6774], ["Si", 0.8553, 0.5298, 0.6924], ["Si", 0.7577, 0.663, 0.8351], ["O", 0.8886, 0.5732, 0.6574], ["O", 0.9213, 0.1263, 0.6512], ["Si", 0.5807, 0.1909, 0.7782], ["O", 0.7568, 0.269, 0.7851], ["Si", 0.014, 0.8877, 0.8028], ["O", 0.4451, 0.8137, 0.8861], ["O", 0.8004, 0.1591, 0.6094], ["O", 0.7339, 0.0165, 0.921], ["Si", 0.8982, 0.2513, 0.7755], ["O", 0.1855, 0.8262, 0.6066], ["O", 0.8286, 0.3778, 0.8634], ["O", 0.6746, 0.3571, 0.9653], ["O", 0.0034, 0.5048, 0.9652], ["O", 0.0056, 0.2602, 0.8004], ["O", 0.1087, 0.8707, 0.8723], ["O", 0.9577, 0.4682, 0.7035], ["O", 0.6742, 0.8584, 0.9666], ["Si", 0.0594, 0.1701, 0.6315], ["O", 0.5613, 0.0906, 0.8645], ["Si", 0.8491, 0.0604, 0.8956], ["O", 0.4471, 0.1725, 0.7052], ["Si", 0.4217, 0.9148, 0.7486], ["O", 0.2758, 0.7966, 0.6541], ["O", 0.9293, 0.2036, 0.7104], ["Si", 0.8543, 0.449, 0.6316], ["O", 0.5138, 0.2488, 0.921], ["O", 0.5132, 0.299, 0.773], ["O", 0.1949, 0.4436, 0.7139], ["O", 0.2632, 0.025, 0.6537], ["O", 0.4134, 0.8597, 0.7154], ["Dy", 0.1896, 0.3307, 0.8894], ["Si", 0.9071, 0.8183, 0.9459], ["O", 0.8115, 0.691, 0.8699], ["Si", 0.7221, 0.6479, 0.9006], ["O", 0.4302, 0.4212, 0.6991], ["Si", 0.0213, 0.3756, 0.7196], ["O", 0.7824, 0.311, 0.9191], ["O", 0.3415, 0.1864, 0.6092], ["O", 0.731, 0.5177, 0.9159], ["O", 0.9732, 0.9668, 0.9646], ["O", 0.4665, 0.3611, 0.8594], ["O", 0.2837, 0.3009, 0.7998], ["O", 0.0217, 0.8853, 0.7685], ["O", 0.1882, 0.8246, 0.9657], ["O", 0.226, 0.688, 0.8442], ["Si", 0.5728, 0.9496, 0.866], ["O", 0.0246, 0.0227, 0.6121], ["Si", 0.3229, 0.8155, 0.6222], ["Si", 0.8359, 0.0494, 0.7272], ["O", 0.4251, 0.8179, 0.7736], ["O", 0.1979, 0.2227, 0.6516], ["O", 0.7788, 0.7811, 0.9224], ["O", 0.2544, 0.5172, 0.9204]]}, "structure_after_r2scan": {"lattice_angstrom": [[9.228, 5.328, 0.0], [-9.228, 5.328, 0.0], [0.0, 0.0, 47.57]], "sites_fractional": [["Si", 0.9982, 0.503, 0.5755], ["Si", 0.1683, 0.8332, 0.5724], ["Si", 0.0044, 0.0041, 0.5764], ["Si", 0.1584, 0.3295, 0.5759], ["Si", 0.3333, 0.6646, 0.5743], ["Si", 0.3366, 0.1711, 0.5755], ["Si", 0.5027, 0.5048, 0.5786], ["Si", 0.6674, 0.8357, 0.5767], ["Si", 0.4943, 0.9952, 0.5763], ["Si", 0.6721, 0.3413, 0.5774], ["Si", 0.8344, 0.6731, 0.5778], ["Si", 0.8262, 0.1642, 0.5758], ["C", 0.166, 0.6646, 0.5614], ["C", 0.3338, 0.0029, 0.5621], ["C", 0.1683, 0.1688, 0.5627], ["C", 0.3307, 0.4962, 0.5641], ["C", 0.5005, 0.8336, 0.5623], ["C", 0.504, 0.3382, 0.5642], ["C", 0.6678, 0.6693, 0.5634], ["C", 0.836, 0.0023, 0.5634], ["C", 0.6611, 0.1672, 0.564], ["C", 0.8343, 0.506, 0.563], ["C", 0.0012, 0.8364, 0.5634], ["C", 0.9946, 0.3338, 0.5631], ["Si", 0.1661, 0.6654, 0.5224], ["Si", 0.334, 0.0011, 0.5227], ["Si", 0.1668, 0.1669, 0.5231], ["Si", 0.3331, 0.4989, 0.5237], ["Si", 0.5005, 0.8335, 0.523], ["Si", 0.5015, 0.3349, 0.5239], ["Si", 0.6668, 0.6667, 0.5238], ["Si", 0.834, 0.0002, 0.5235], ["Si", 0.6649, 0.1666, 0.5236], ["Si", 0.833, 0.5012, 0.5234], ["Si", 0.9994, 0.8338, 0.5232], ["Si", 0.9988, 0.3334, 0.5232], ["C", 0.1667, 0.5, 0.51], ["C", 0.3333, 0.8333, 0.51], ["C", 0.1667, 1.0, 0.51], ["C", 0.3333, 0.3333, 0.51], ["C", 0.5, 0.6667, 0.51], ["C", 0.5, 0.1667, 0.51], ["C", 0.6667, 0.5, 0.51], ["C", 0.8333, 0.8333, 0.51], ["C", 0.6667, 1.0, 0.51], ["C", 0.8333, 0.3333, 0.51], ["C", 0.0, 0.6667, 0.51], ["C", 0.0, 0.1667, 0.51], ["Si", 0.1667, 0.5, 0.4702], ["Si", 0.3333, 0.8333, 0.4702], ["Si", 0.1667, 1.0, 0.4702], ["Si", 0.3333, 0.3333, 0.4702], ["Si", 0.5, 0.6667, 0.4702], ["Si", 0.5, 0.1667, 0.4702], ["Si", 0.6667, 0.5, 0.4702], ["Si", 0.8333, 0.8333, 0.4702], ["Si", 0.6667, 1.0, 0.4702], ["Si", 0.8333, 0.3333, 0.4702], ["Si", 0.0, 0.6667, 0.4702], ["Si", 0.0, 0.1667, 0.4702], ["C", 0.1667, 0.6667, 0.457], ["C", 0.3333, 0.0, 0.457], ["C", 0.1667, 0.1667, 0.457], ["C", 0.3333, 0.5, 0.457], ["C", 0.5, 0.8333, 0.457], ["C", 0.5, 0.3333, 0.457], ["C", 0.6667, 0.6667, 0.457], ["C", 0.8333, 0.0, 0.457], ["C", 0.6667, 0.1667, 0.457], ["C", 0.8333, 0.5, 0.457], ["C", 0.0, 0.8333, 0.457], ["C", 0.0, 0.3333, 0.457], ["Si", 0.1667, 0.6667, 0.4173], ["Si", 0.3333, 0.0, 0.4173], ["Si", 0.1667, 0.1667, 0.4173], ["Si", 0.3333, 0.5, 0.4173], ["Si", 0.5, 0.8333, 0.4173], ["Si", 0.5, 0.3333, 0.4173], ["Si", 0.6667, 0.6667, 0.4173], ["Si", 0.8333, 0.0, 0.4173], ["Si", 0.6667, 0.1667, 0.4173], ["Si", 0.8333, 0.5, 0.4173], ["Si", 0.0, 0.8333, 0.4173], ["Si", 0.0, 0.3333, 0.4173], ["C", 1.0, 0.5, 0.4042], ["C", 0.1667, 0.8333, 0.4042], ["C", 0.0, 0.0, 0.4042], ["C", 0.1667, 0.3333, 0.4042], ["C", 0.3333, 0.6667, 0.4042], ["C", 0.3333, 0.1667, 0.4042], ["C", 0.5, 0.5, 0.4042], ["C", 0.6667, 0.8333, 0.4042], ["C", 0.5, 1.0, 0.4042], ["C", 0.6667, 0.3333, 0.4042], ["C", 0.8333, 0.6667, 0.4042], ["C", 0.8333, 0.1667, 0.4042], ["Si", 1.0, 0.5, 0.3644], ["Si", 0.1667, 0.8333, 0.3644], ["Si", 0.0, 0.0, 0.3644], ["Si", 0.1667, 0.3333, 0.3644], ["Si", 0.3333, 0.6667, 0.3644], ["Si", 0.3333, 0.1667, 0.3644], ["Si", 0.5, 0.5, 0.3644], ["Si", 0.6667, 0.8333, 0.3644], ["Si", 0.5, 1.0, 0.3644], ["Si", 0.6667, 0.3333, 0.3644], ["Si", 0.8333, 0.6667, 0.3644], ["Si", 0.8333, 0.1667, 0.3644], ["C", 0.1667, 0.6667, 0.3511], ["C", 0.3333, 0.0, 0.3511], ["C", 0.1667, 0.1667, 0.3511], ["C", 0.3333, 0.5, 0.3511], ["C", 0.5, 0.8333, 0.3511], ["C", 0.5, 0.3333, 0.3511], ["C", 0.6667, 0.6667, 0.3511], ["C", 0.8333, 0.0, 0.3511], ["C", 0.6667, 0.1667, 0.3511], ["C", 0.8333, 0.5, 0.3511], ["C", 0.0, 0.8333, 0.3511], ["C", 0.0, 0.3333, 0.3511], ["H", 0.1667, 0.6667, 0.3286], ["H", 0.3333, 0.0, 0.3286], ["H", 0.1667, 0.1667, 0.3286], ["H", 0.3333, 0.5, 0.3286], ["H", 0.5, 0.8333, 0.3286], ["H", 0.5, 0.3333, 0.3286], ["H", 0.6667, 0.6667, 0.3286], ["H", 0.8333, 0.0, 0.3286], ["H", 0.6667, 0.1667, 0.3286], ["H", 0.8333, 0.5, 0.3286], ["H", 0.0, 0.8333, 0.3286], ["H", 0.0, 0.3333, 0.3286], ["Si", 1.0, 0.4987, 0.9993], ["Si", 0.172, 0.8292, 0.9991], ["Si", 0.9949, 0.9918, 0.9997], ["Si", 0.166, 0.3318, 0.0009], ["Si", 0.3301, 0.659, 0.0005], ["Si", 0.3317, 0.1627, 0.9988], ["Si", 0.4949, 0.4994, 0.9993], ["Si", 0.6658, 0.8325, 0.0012], ["Si", 0.5044, 0.9993, 0.9989], ["Si", 0.6675, 0.3358, 1.0], ["Si", 0.836, 0.6656, 0.001], ["Si", 0.8352, 0.1661, 0.0015], ["C", 0.1667, 0.6629, 0.0137], ["C", 0.3373, 0.0001, 0.0119], ["C", 0.1637, 0.1613, 0.0118], ["C", 0.3322, 0.4966, 0.0146], ["C", 0.4974, 0.8301, 0.0129], ["C", 0.4977, 0.3323, 0.0119], ["C", 0.6659, 0.6645, 0.0123], ["C", 0.8336, 0.9978, 0.0142], ["C", 0.6673, 0.168, 0.0129], ["C", 0.8334, 0.4989, 0.0133], ["C", 0.0035, 0.8317, 0.0132], ["C", 1.0, 0.3322, 0.0132], ["Si", 0.1665, 0.6658, 0.0528], ["Si", 0.3345, 0.0, 0.0522], ["Si", 0.1658, 0.1651, 0.0524], ["Si", 0.3331, 0.4995, 0.0534], ["Si", 0.4988, 0.8327, 0.0528], ["Si", 0.4991, 0.333, 0.0523], ["Si", 0.6661, 0.666, 0.0527], ["Si", 0.8338, 0.9996, 0.0533], ["Si", 0.6663, 0.167, 0.0528], ["Si", 0.8337, 0.4999, 0.0529], ["Si", 0.0011, 0.8332, 0.0527], ["Si", 0.0001, 0.3335, 0.0529], ["C", 0.1667, 0.5, 0.066], ["C", 0.3333, 0.8333, 0.066], ["C", 0.1667, 1.0, 0.066], ["C", 0.3333, 0.3333, 0.066], ["C", 0.5, 0.6667, 0.066], ["C", 0.5, 0.1667, 0.066], ["C", 0.6667, 0.5, 0.066], ["C", 0.8333, 0.8333, 0.066], ["C", 0.6667, 1.0, 0.066], ["C", 0.8333, 0.3333, 0.066], ["C", 0.0, 0.6667, 0.066], ["C", 0.0, 0.1667, 0.066], ["Si", 0.1667, 0.5, 0.1059], ["Si", 0.3333, 0.8333, 0.1059], ["Si", 0.1667, 1.0, 0.1059], ["Si", 0.3333, 0.3333, 0.1059], ["Si", 0.5, 0.6667, 0.1059], ["Si", 0.5, 0.1667, 0.1059], ["Si", 0.6667, 0.5, 0.1059], ["Si", 0.8333, 0.8333, 0.1059], ["Si", 0.6667, 1.0, 0.1059], ["Si", 0.8333, 0.3333, 0.1059], ["Si", 0.0, 0.6667, 0.1059], ["Si", 0.0, 0.1667, 0.1059], ["C", 0.1667, 0.6667, 0.1191], ["C", 0.3333, 0.0, 0.1191], ["C", 0.1667, 0.1667, 0.1191], ["C", 0.3333, 0.5, 0.1191], ["C", 0.5, 0.8333, 0.1191], ["C", 0.5, 0.3333, 0.1191], ["C", 0.6667, 0.6667, 0.1191], ["C", 0.8333, 0.0, 0.1191], ["C", 0.6667, 0.1667, 0.1191], ["C", 0.8333, 0.5, 0.1191], ["C", 0.0, 0.8333, 0.1191], ["C", 0.0, 0.3333, 0.1191], ["Si", 0.1667, 0.6667, 0.1588], ["Si", 0.3333, 0.0, 0.1588], ["Si", 0.1667, 0.1667, 0.1588], ["Si", 0.3333, 0.5, 0.1588], ["Si", 0.5, 0.8333, 0.1588], ["Si", 0.5, 0.3333, 0.1588], ["Si", 0.6667, 0.6667, 0.1588], ["Si", 0.8333, 0.0, 0.1588], ["Si", 0.6667, 0.1667, 0.1588], ["Si", 0.8333, 0.5, 0.1588], ["Si", 0.0, 0.8333, 0.1588], ["Si", 0.0, 0.3333, 0.1588], ["C", 1.0, 0.5, 0.1719], ["C", 0.1667, 0.8333, 0.1719], ["C", 0.0, 0.0, 0.1719], ["C", 0.1667, 0.3333, 0.1719], ["C", 0.3333, 0.6667, 0.1719], ["C", 0.3333, 0.1667, 0.1719], ["C", 0.5, 0.5, 0.1719], ["C", 0.6667, 0.8333, 0.1719], ["C", 0.5, 1.0, 0.1719], ["C", 0.6667, 0.3333, 0.1719], ["C", 0.8333, 0.6667, 0.1719], ["C", 0.8333, 0.1667, 0.1719], ["Si", 1.0, 0.5, 0.2117], ["Si", 0.1667, 0.8333, 0.2117], ["Si", 0.0, 0.0, 0.2117], ["Si", 0.1667, 0.3333, 0.2117], ["Si", 0.3333, 0.6667, 0.2117], ["Si", 0.3333, 0.1667, 0.2117], ["Si", 0.5, 0.5, 0.2117], ["Si", 0.6667, 0.8333, 0.2117], ["Si", 0.5, 1.0, 0.2117], ["Si", 0.6667, 0.3333, 0.2117], ["Si", 0.8333, 0.6667, 0.2117], ["Si", 0.8333, 0.1667, 0.2117], ["C", 0.1667, 0.6667, 0.225], ["C", 0.3333, 0.0, 0.225], ["C", 0.1667, 0.1667, 0.225], ["C", 0.3333, 0.5, 0.225], ["C", 0.5, 0.8333, 0.225], ["C", 0.5, 0.3333, 0.225], ["C", 0.6667, 0.6667, 0.225], ["C", 0.8333, 0.0, 0.225], ["C", 0.6667, 0.1667, 0.225], ["C", 0.8333, 0.5, 0.225], ["C", 0.0, 0.8333, 0.225], ["C", 0.0, 0.3333, 0.225], ["H", 0.1667, 0.6667, 0.2475], ["H", 0.3333, 0.0, 0.2475], ["H", 0.1667, 0.1667, 0.2475], ["H", 0.3333, 0.5, 0.2475], ["H", 0.5, 0.8333, 0.2475], ["H", 0.5, 0.3333, 0.2475], ["H", 0.6667, 0.6667, 0.2475], ["H", 0.8333, 0.0, 0.2475], ["H", 0.6667, 0.1667, 0.2475], ["H", 0.8333, 0.5, 0.2475], ["H", 0.0, 0.8333, 0.2475], ["H", 0.0, 0.3333, 0.2475], ["Si", 0.514, 0.7707, 0.7062], ["O", 0.3402, 0.5274, 0.8624], ["Si", 0.3232, 0.1724, 0.643], ["O", 0.3207, 0.6298, 0.9659], ["O", 0.0236, 0.5194, 0.8964], ["O", 0.7041, 0.3675, 0.6122], ["O", 0.6797, 0.4064, 0.6958], ["O", 0.4863, 0.8185, 0.8393], ["O", 0.6703, 0.8417, 0.6105], ["Si", 0.8847, 0.3567, 0.8938], ["O", 0.9053, 0.8323, 0.672], ["O", 0.8696, 0.896, 0.7244], ["O", 0.0696, 0.0278, 0.8148], ["Dy", 0.1533, 0.6469, 0.9375], ["O", 0.6409, 0.0477, 0.6592], ["O", 0.2379, 0.0851, 0.9086], ["Si", 0.6877, 0.004, 0.9539], ["Si", 0.3481, 0.4501, 0.7229], ["Si", 0.1171, 0.1974, 0.8171], ["O", 0.3262, 0.154, 0.9641], ["O", 0.6502, 0.9161, 0.7193], ["Si", 0.0873, 0.9438, 0.8986], ["O", 0.2363, 0.1204, 0.7551], ["O", 0.8385, 0.7808, 0.8155], ["O", 0.9818, 0.0225, 0.8966], ["O", 0.3266, 0.6726, 0.6087], ["Si", 0.3591, 0.69, 0.8606], ["O", 0.4712, 0.5034, 0.9649], ["O", 0.7698, 0.5126, 0.8287], ["Si", 0.6713, 0.3552, 0.9323], ["O", 0.5788, 0.6076, 0.8361], ["O", 0.7314, 0.9628, 0.8699], ["O", 0.5533, 0.5858, 0.892], ["O", 0.484, 0.0765, 0.809], ["Si", 0.5044, 0.3031, 0.6922], ["O", 0.1089, 0.9139, 0.7155], ["O", 0.5146, 0.5208, 0.6123], ["Si", 0.7892, 0.1438, 0.6435], ["O", 0.5361, 0.744, 0.6743], ["O", 0.0285, 0.8266, 0.9245], ["Dy", 0.6501, 0.6941, 0.6403], ["O", 0.1185, 0.2992, 0.6096], ["O", 0.8246, 0.0587, 0.7615], ["O", 0.934, 0.2287, 0.893], ["Si", 0.3492, 0.266, 0.772], ["Si", 0.4839, 0.5059, 0.8621], ["O", 0.3249, 0.3367, 0.9262], ["O", 0.9736, 0.343, 0.7541], ["O", 0.54, 0.0039, 0.9641], ["O", 0.825, 0.1471, 0.9672], ["O", 0.4588, 0.9597, 0.6107], ["Si", 0.9394, 0.8241, 0.7047], ["Si", 0.1512, 0.9497, 0.7486], ["Dy", 0.6044, 0.2706, 0.8439], ["Si", 0.3163, 0.4717, 0.9489], ["O", 0.0891, 0.7846, 0.8152], ["Si", 0.35, 0.2007, 0.9317], ["O", 0.4479, 0.6241, 0.7241], ["O", 0.1339, 0.2481, 0.8487], ["O", 0.8441, 0.6754, 0.9664], ["Dy", 0.997, 0.6327, 0.8563], ["O", 0.8451, 0.3125, 0.6516], ["O", 0.4784, 0.2763, 0.6579], ["Dy", 0.3204, 0.839, 0.8093], ["O", 0.8962, 0.6547, 0.7097], ["O", 0.5335, 0.053, 0.7534], ["O", 0.3686, 0.4003, 0.7536], ["Dy", 0.0445, 0.8048, 0.6426], ["O", 0.8485, 0.693, 0.6124], ["O", 0.1785, 0.3443, 0.9668], ["O", 0.9899, 0.5104, 0.6106], ["O", 0.2555, 0.8853, 0.7571], ["Dy", 0.434, 0.9869, 0.6769], ["Si", 0.8521, 0.5058, 0.6928], ["Si", 0.7445, 0.6445, 0.8355], ["O", 0.8855, 0.5557, 0.6582], ["O", 0.9256, 0.1202, 0.6511], ["Si", 0.5676, 0.1581, 0.7802], ["O", 0.7431, 0.2313, 0.7872], ["Si", 0.0042, 0.865, 0.8037], ["O", 0.4374, 0.7982, 0.8876], ["O", 0.7992, 0.1506, 0.6094], ["O", 0.7271, 0.0082, 0.921], ["Si", 0.8841, 0.2149, 0.777], ["O", 0.1826, 0.8205, 0.6068], ["O", 0.816, 0.3637, 0.8644], ["O", 0.6703, 0.3527, 0.9657], ["O", 0.0006, 0.5007, 0.9654], ["O", 0.9944, 0.2271, 0.8016], ["O", 0.0989, 0.8571, 0.8728], ["O", 0.9477, 0.436, 0.7044], ["O", 0.6721, 0.8547, 0.9668], ["Si", 0.0635, 0.164, 0.6312], ["O", 0.557, 0.0752, 0.8661], ["Si", 0.8417, 0.0472, 0.8958], ["O", 0.449, 0.1493, 0.706], ["Si", 0.4051, 0.8845, 0.7488], ["O", 0.271, 0.7824, 0.6539], ["O", 0.9099, 0.166, 0.7118], ["Si", 0.8504, 0.4355, 0.6316], ["O", 0.5102, 0.2432, 0.9211], ["O", 0.5072, 0.273, 0.7758], ["O", 0.1782, 0.3998, 0.7159], ["O", 0.2587, 0.0096, 0.6543], ["O", 0.3968, 0.8331, 0.7152], ["Dy", 0.1792, 0.3186, 0.8909], ["Si", 0.9035, 0.8139, 0.9463], ["O", 0.802, 0.6773, 0.87], ["Si", 0.717, 0.6386, 0.9012], ["O", 0.4195, 0.3892, 0.7005], ["Si", 0.0049, 0.3383, 0.7207], ["O", 0.777, 0.3008, 0.9203], ["O", 0.3433, 0.1761, 0.6095], ["O", 0.7299, 0.511, 0.9165], ["O", 0.9702, 0.9629, 0.9646], ["O", 0.4605, 0.3473, 0.8607], ["O", 0.276, 0.2767, 0.801], ["O", 0.0129, 0.8691, 0.7694], ["O", 0.187, 0.8204, 0.9658], ["O", 0.2155, 0.6698, 0.8462], ["Si", 0.5646, 0.9322, 0.8672], ["O", 0.0254, 0.0163, 0.612], ["Si", 0.3191, 0.8077, 0.622], ["Si", 0.8164, 0.0122, 0.7287], ["O", 0.4069, 0.7855, 0.7736], ["O", 0.201, 0.2131, 0.6515], ["O", 0.7757, 0.7747, 0.9224], ["O", 0.2515, 0.5109, 0.9206]]}, "definitions": "The barrier for holes is the channel's valence edge less the insulator's, and that for electrons is the insulator's conduction edge less the channel's. By our own rule, the glass's valence edge passes over one filled level for every 20 anions, which in oxides usually puts it 0.2 to 0.7 eV under the highest, and with nitrogen can put it further. Its conduction edge passes over up to as many empty levels that are spread over fewer than ten atoms.", "run_times": ["r²SCAN and HSE06 on the channel's crystal in our DFT code (8 atoms): 8 s on 16 vCPUs (Intel Xeon).", "melt, quench and vibrations of the glass with PET-MAD, 6 runs (116 atoms): 1,888 to 2,020 s each on 4 vCPUs (AMD EPYC).", "r²SCAN relaxation of the glass in our DFT code, 6 runs (116 atoms): 242 to 491 s each on 16 vCPUs (AMD EPYC, Intel Xeon).", "levels of the glass in our DFT code, once with HSE06 and twice with dielectric-dependent PBE0, 6 runs (116 atoms): 271 to 498 s each on 16 vCPUs (AMD EPYC, Intel Xeon).", "melt and quench of the insulator on the channel with PET-MAD, 10 runs (296 atoms): 737 to 2,373 s each on 16 vCPUs (AMD EPYC, Intel Xeon).", "r²SCAN relaxation of the stack in our DFT code, 10 runs (392 atoms): 191 to 726 s each on 16 vCPUs (AMD EPYC, Intel Xeon)."]}